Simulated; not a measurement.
{"formula": "Mn4Rh2As3", "space_group": "Amm2", "property": "relaxed structure and formation energy", "method": {"name": "r²SCAN", "program": "dft", "known_error": "On magnetic metals in our tests, it missed measured formation enthalpies by 0.08 eV per atom and volumes by 2% on average. Its competing phases and elements may have used any of our builds. Put on one zero, their energies agreed within 0.13 meV per atom in nine of ten, but about one magnetic run in fifty ended in another state."}, "notes": ["A learned potential took the relaxation's first steps, and DFT finished it. No distortion of lower symmetry was looked for, except any that an order of spins or orbitals brings, so the crystal may be unstable against one.", "The hull is built from a list of measured and predicted phases of these elements, in the same method. Most of those were relaxed by a learned potential and then loosely by DFT, which in a few left the potential's cell as it was.", "In our tests the cohesive energies of 22 transition metals missed by 0.4 eV per atom on average, and a compound carries its elements' errors in proportion.", "The states at the Fermi level are averaged over about 0.1 eV.", "A label such as Mn1 counts that element's sites, in the structure's order.", "Our list of phases has no other structure of this formula, so none was compared.", "r²SCAN can give a metal moments that are too large, or that the real one lacks, and can choose the wrong order.", "r²SCAN's large moments on Mn made several metals' volumes over 5% too large in our tests."], "structure": {"cell": {"a": 3.715, "b": 11.24, "c": 6.552}, "sites": [["Mn", "2a", 0, 0, 0], ["Mn", "2b", 0.5, 0, 0.3438], ["Mn", "4d", 0, 0.2092, 0.401], ["Rh", "4e", 0.5, 0.1282, 0.7376], ["As", "2a", 0, 0, 0.5965], ["As", "4e", 0.5, 0.1674, 0.1081]], "relaxed_in": "r²SCAN", "before_relaxation": {"source": "a calculated one, made by putting other elements into a structure from the Materials Project or the Crystallography Open Database and relaxing it with the learned potential PET-OMat", "space_group": "Amm2", "cell": {"a": 3.602, "b": 11.168, "c": 6.408}, "sites": [["Mn", "2a", 0, 0, 0], ["Mn", "2b", 0.5, 0, 0.3286], ["Mn", "4d", 0, 0.1966, 0.3795], ["Rh", "4e", 0.5, 0.1308, 0.7183], ["As", "2a", 0, 0, 0.5796], ["As", "4e", 0.5, 0.1636, 0.0935]]}}, "values": {"formation_energy_eV_per_atom": -0.471, "energy_above_hull_meV_per_atom": 10, "cohesive_energy_eV_per_atom": 4.07, "band_gap_eV": 0.0, "states_at_fermi_level_per_eV_per_atom": 0.38, "unenhanced_sommerfeld_coefficient_mJ_per_K2_per_mol_of_atoms": 0.89, "density_g_per_cm3": 7.89, "volume_Å3_per_atom": 15.2, "magnetic_order": "ferrimagnetic", "kind_of_order_is_decided_in_this_method": true, "net_moment_μB_per_formula_unit": 8.58, "dimensions_of_bonding": 3, "is_polar": true, "nearest_neighbours_Å": {"Mn–As": 2.43, "Rh–As": 2.45}, "neighbours": {"Mn1": "5 As (1 at 2.64 and 4 at 2.74 Å), 4 Rh at 2.91 Å and 2 Mn at 2.92 Å", "Mn2": "4 As (2 at 2.43 and 2 at 2.49 Å), 6 Mn (2 at 2.92 and 4 at 3.02 Å) and 2 Rh at 2.96 Å [MnAs₄ tetrahedron, angles 97 to 115°]", "Mn3": "5 As (1 at 2.68, 2 at 2.69 and 2 at 2.71 Å), 4 Rh (2 at 2.82 and 2 at 3.02 Å) and 2 Mn at 3.02 Å", "Rh": "4 As (1 at 2.45, 1 at 2.47 and 2 at 2.53 Å), 7 Mn at 2.82 to 3.02 Å and 1 Rh at 2.88 Å [RhAs₄ tetrahedron, angles 95 to 118°]", "As1": "5 Mn (2 at 2.49, 1 at 2.64 and 2 at 2.68 Å) and 4 Rh at 2.53 Å [AsMn₅Rh₄ tricapped trigonal prism]", "As2": "7 Mn at 2.43 to 2.74 Å and 2 Rh at 2.45 and 2.47 Å"}, "lowest_mixture_of_other_formulas": [{"formula": "MnRhAs", "space_group": "P-62m", "share_of_atoms": 0.513, "formation_energy_eV_per_atom": -0.518, "structure_is_from": "the Materials Project"}, {"formula": "Mn3As2", "space_group": "Ibam", "share_of_atoms": 0.385, "formation_energy_eV_per_atom": -0.43, "structure_is_from": "our own calculations"}, {"formula": "Mn5Rh6As", "space_group": "Immm", "share_of_atoms": 0.103, "formation_energy_eV_per_atom": -0.487, "structure_is_by_analogy": true}], "energy_above_that_mixture_meV_per_atom": 10}, "notes_on_the_results": {"notes": ["Through their 5 As, Mn1 and Mn3 each share edges with 8 Mn and 4 Rh, and corners with 12 Mn (Mn–As–Mn 119 to 140°) and 4 Rh. Through its 4 As, Mn2 shares edges with 6 Mn and 2 Rh, and corners with 8 Mn (Mn–As–Mn 97 to 136°) and 8 Rh. Through its 4 As, Rh shares edges with 7 Mn and 1 Rh, and corners with 10 Mn and 6 Rh (Rh–As–Rh 95 to 137°).", "The formation energy is relative to antiferromagnetic δ-Mn (lower in r²SCAN than its usual form), fcc Rh and black As (not its usual form).", "The relaxed crystal is itself among the listed phases, one built by analogy with a form of Mn₃CoRh₂As₃."]}, "run_times": {"relaxation_and_ground_state": ["r²SCAN single point, 12 runs (9 atoms, spin-polarised): from 18 s (72 k-points) to 39 s (324 k-points, light settings) on 4 vCPUs (AMD EPYC), summing to 6.3 min.", "r²SCAN single point, 15 runs (spin-polarised): from 14 s (9 atoms, 324 k-points, light settings) to 31 s (18 atoms, 180 k-points, light settings) on 16 vCPUs (AMD EPYC), summing to 5.8 min.", "r²SCAN relaxation, 4 runs (9 atoms, spin-polarised): from 25 s to 28 s (both of those: 300 k-points, 6 steps) on 16 vCPUs (AMD EPYC), summing to 1.8 min.", "r²SCAN single point with band energies (9 atoms, 704 k-points, bands at 264 k-points, spin-polarised): 40 s on 16 vCPUs (AMD EPYC).", "Together these used 2.6 vCPU-hours."]}}